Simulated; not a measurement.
{"formula": "Y2Si3O3N4", "space_group": "P-42_1m", "property": "band gap", "method": {"name": "HSE06, without phonons or spin–orbit coupling, but for the values that name the coupling", "program": "dft"}, "structure": {"cell": {"a": 7.591, "c": 4.903}, "sites": [["Y", "4e", 0.1702, 0.6702, 0.4965], ["Si", "2a", 0, 0, 0], ["Si", "4e", 0.3551, 0.8551, 0.0549], ["O", "2c", 0, 0.5, 0.8165], ["O", "4e", 0.3688, 0.8688, 0.7218], ["N", "8f", 0.0766, 0.1677, 0.7928]], "relaxed_in": "r²SCAN", "starting_structure": "a calculated one from the Materials Project"}, "values": {"band_gap_eV": 4.1, "gap_type": "indirect", "valence_top_at": "Z", "conduction_bottom_at": "Γ", "least_direct_gap_eV": 4.79, "least_direct_gap_at": "Γ", "band_gap_with_spin_orbit_eV": 4.1}, "ground_state": {"method": "r²SCAN", "program": "dft", "energy_above_hull_meV_per_atom": 26, "band_gap_eV": 3.28, "magnetic_order": "none"}, "notes_on_the_results": {"notes": ["Spin–orbit coupling doesn't change the gap in r²SCAN on this structure, and so is taken not to change HSE06's."], "on_the_method": {"known_error": "In our tests on crystals other than halides to which it gave 4 to 6 eV, HSE06 missed 14 measured band gaps by 0.4 eV on average, nearly always too narrow, and 28 edges of absorption by as much, either way."}}, "run_times": {"this_property": ["HSE06 single point (24 atoms, 16 k-points): 10 s on 16 vCPUs (AMD EPYC).", "r²SCAN+SOC single point with band energies (24 atoms, 45 k-points, with a search for the band edges over many further k-points): 62 s on 16 vCPUs (AMD EPYC).", "Together these used 19 vCPU-minutes.", "Of these, the runs added for a study of the band edges with spin–orbit coupling (methods run: r²SCAN+SOC) used 17 vCPU-minutes.", "A calculation may also rest on runs that weren't added for it."]}}